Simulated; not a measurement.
{"formula": "RuPt4", "space_group": "I4/m", "property": "electric field gradients and quadrupole couplings", "method": {"name": "r²SCAN", "program": "dft", "known_error": "These runs use the DFT code's usual PAW data, as the ground state did."}, "notes": ["The gradients are for atoms at rest. Vzz is the tensor's principal value of largest size. A coupling is the size of eQVzz/h, for the isotope's tabulated quadrupole moment Q (Stone, IAEA, INDC(NDS)-0833, 2021).", "Spin–orbit coupling is left out, which can move the gradients at and beside Pt. In our tests it moved some heavy elements' by next to nothing, and Bi's in Bi₂Se₃ by over half.", "We haven't compared a gradient at Pt with measurement, so the known error doesn't cover it.", "The gradients are those of the magnetic state, whose order, uneven filling of the orbitals or slight distortion can give a site a gradient or an asymmetry that the structure's symmetry forbids. Where it makes a site's atoms differ, the largest is given. An NQR line leaves out the hyperfine field of that order, which would split it.", "The remaining notes are on the crystal's structure and ground state.", "The magnetic orders were compared without spin–orbit coupling, which is strong on Ru, and can change which is lowest."], "caution": "Some of these results are doubtful; see the notes after them.", "values": {"sites": {"Ru": {"Vzz_1e21_V_per_m2": -0.5, "asymmetry": 0.0, "isotope": "101Ru", "quadrupole_coupling_size_MHz": 5.59, "highest_NQR_line_MHz": 1.68}, "Pt": {"Vzz_1e21_V_per_m2": -3.91, "asymmetry": 0.99}}}, "structure": {"cell": {"a": 6.185, "c": 3.9}, "sites": [["Ru", "2a", 0, 0, 0], ["Pt", "8h", 0.2029, 0.3979, 0]], "relaxed_in": "r²SCAN", "starting_structure": "a calculated one from the Alexandria database"}, "ground_state": {"method": "r²SCAN", "program": "dft", "energy_above_hull_meV_per_atom": 21, "magnetic_order": "ferromagnetic", "kind_of_order_is_decided_in_this_method": false}, "notes_on_the_results": {"notes": ["By Löwdin's projections in the DFT code, Pt's d orbitals hold 8.90 electrons, and dxy + dx²−y² − (dxz + dyz)/2 − dz² is −0.06, with z along the axis of Vzz. These counts move charge from anions to cations, so they compare only between sites with like neighbours, and to about 0.03 electron. A positive imbalance makes Vzz more positive, but uneven p orbitals, which aren't counted, often outweigh it.", "The gradient at Pt is what is left of large parts that cancel.", "At Ru, a coarser mesh of k-points may change the gradient by up to a quarter, or by 0.04 × 10²¹ V/m² where it is small.", "Where the asymmetry is near 1, Vzz's sign and axis say little.", "The remaining notes are on the crystal's structure and ground state.", "The magnetic order is undecided, since the lowest states are too close to rank with confidence. DFT often gives a metal weak moments that the real one lacks, so this one's may not be real."]}, "run_times": {"this_property": ["r²SCAN single point with electric field gradients (5 atoms, 5,324 k-points, spin-polarised): 65 s on 16 vCPUs (Intel Xeon).", "r²SCAN single point with electric field gradients on a coarser k-mesh as a check (5 atoms, 2,592 k-points, spin-polarised): 4.2 min on 4 vCPUs (Intel Xeon).", "r²SCAN single point (5 atoms, 1,280 k-points, spin-polarised): 3.0 min on 4 vCPUs (Intel Xeon).", "Together these used 46 vCPU-minutes."]}}